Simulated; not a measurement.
{"formula": "Ag3BiS3", "space_group": "R3c", "property": "piezoelectric response", "method": {"name": "r²SCAN, from the Berry phases and stresses of strained cells, the Born charges and the vibrations at Γ, at 0 K", "program": "dft", "known_error": "In our tests of r²SCAN on three crystals like wurtzite, d₃₃ was 2 to 20% from the measured one, and a soft crystal's coefficients, or those whose electrons' and atoms' parts largely cancel, can be much further off."}, "notes": ["The coefficients are the independent ones of one domain, in Voigt's notation, with x along a and y in the plane of a and b. e is for a held strain, and d for a free crystal. Both change sign in the inverted crystal.", "The values leave out spin–orbit coupling.", "The remaining notes are on the crystal's structure and ground state.", "r²SCAN puts Cu's and Ag's filled d levels too high, so such a compound's gap is typically 0.6 to 1.1 eV too narrow, and can close.", "With spin–orbit coupling a gap in r²SCAN is usually too narrow, so it needn't be nearer the real one than the gap without."], "caution": "Some of these results are doubtful; see the notes after them.", "structure": {"cell": {"a": 11.275, "c": 8.705}, "sites": [["Ag", "18b", 0.0344, 0.3006, 0], ["Bi", "6a", 0, 0, 0.3194], ["S", "18b", 0.2132, 0.4414, 0.3288]], "relaxed_in": "r²SCAN", "starting_structure": "a guess, made by putting other elements into another crystal's structure, and relaxing or resizing it with learned potentials"}, "values": {"largest_longitudinal_e_C_per_m2": 0.83, "largest_longitudinal_d_pC_per_N": 43.1, "largest_shear_d_pC_per_N": 48.8, "size_of_hydrostatic_d_pC_per_N": 22.7, "largest_longitudinal_g_mV_m_per_N": 290, "largest_thickness_coupling_k2_percent": 15.4, "largest_shear_thickness_coupling_k2_percent": 11.8, "largest_clamped_film_e31f_C_per_m2": 0.55, "largest_harvesting_figure_GPa": null, "e_C_per_m2": {"e15": -0.27, "e22": -0.33, "e31": -0.31, "e33": -0.83}, "d_pC_per_N": {"d15": -24.4, "d22": -15.4, "d31": 10.2, "d33": -43.1}, "elastic_constants_GPa": {"C11": 52.3, "C12": 30.2, "C13": 26.6, "C33": 31.9, "C44": 11.6, "C14": 0.3}}, "ground_state": {"method": "r²SCAN", "program": "dft", "energy_above_hull_meV_per_atom": 16, "magnetic_order": "none"}, "notes_on_the_results": {"notes": ["The longitudinal e is largest in size along c, at −0.83 C/m². Of that, −0.16 comes from the electrons with the atoms held, and −0.67 from the atoms' shifts, to which the vibration at 90 cm⁻¹ (44% Ag, 41% Bi and 15% S, by kinetic energy) gives −0.36.", "A plate's most nearly longitudinal thickness vibration has a coupling k² of up to 15.4%, with the plate's normal along c. Along it, the static permittivity with the cell held is 13.4, and the stiffness against stretching is 32 GPa. A shear thickness vibration's k² is up to 11.8%, with the normal along (x, y, z) = (0.00, −0.74, 0.68). Its motion is along (x, y, z) = (0.00, 0.60, 0.80), with an e of 0.36 C/m² in size and a stiffness at zero field of 7.2 GPa. The static permittivity along that normal is 15.0.", "In a film that its substrate holds in the plane, the transverse coefficient e₃₁,f, which is the charge on its faces for a stretch in the plane, is up to 0.55 C/m² in size, with the film's normal along (x, y, z) = (0.00, 0.98, 0.18). With that normal, e₃₁,f is +0.55 C/m² for a stretch along (x, y, z) = (1.00, 0.00, 0.00), against +0.12 for one across that. Of the +0.55, −0.73 comes from the electrons with the atoms held, and +1.28 from the atoms' shifts. Its square over the permittivity is too unsure to count as a result, since a small error in the forces would change that by more than a quarter.", "In size, the largest longitudinal d is 43.1 pC/N, along c. The largest voltage coefficient g of a plate with electrodes on its faces, which is d over the free crystal's permittivity, both along its normal, is 290 mV m/N, along c. The largest shear coefficient of any cut is 48.8 pC/N in size, with the field along (x, y, z) = (0.00, −0.74, 0.68), and the shear in a plane that contains the field. The hydrostatic coefficient, which is the polarisation that an equal pressure on all sides gives, is 22.7 pC/N in size. For a field along the polar axis, in whichever sense gives the larger result, the least of the three principal strain coefficients is −10.2 pC/N.", "Those oversensitive figures came out as follows: e₃₁,f²/ε 2.0 GPa.", "The lowest vibration at Γ, at 20 cm⁻¹, is too near zero to tell whether the crystal would distort.", "The remaining notes are on the crystal's structure and ground state.", "Another structure of this formula, one built by analogy with a form of Ag₃SbS₃, in space group P2_1/c, lies 11 meV per atom below the crystal."]}, "run_times": {"this_property": ["r²SCAN DFPT Γ-point phonons, permittivity and Born charges with their ground state (14 atoms, 54 k-points, further k-points of its own for the field's response): 48 s on 16 vCPUs (AMD EPYC).", "r²SCAN DFPT Γ-point phonons with their ground state (14 atoms, 6×6×6 k-mesh): 77 s on 16 vCPUs (AMD EPYC).", "r²SCAN single point with Berry-phase polarisation, 5 runs (14 atoms, 5×5×5 k-mesh): 32 to 56 s each on 4 vCPUs (Intel Xeon), summing to 4.2 min.", "Together these used 50 vCPU-minutes."]}}